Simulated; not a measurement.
{"formula": "SrRuO3", "space_group": "Pm-3m", "property": "Raman spectrum", "method": {"name": "harmonic modes at Γ, from force constants by displacements in r²SCAN", "program": "The DFT code, with our own scripts for the modes and their symmetries", "known_error": "In our tests on 8 metals, half of 23 measured Raman lines were met within 2.1%, but three were 13 to 15% off."}, "notes": ["Scattering by magnons is left out.", "The k-points can move a metal's low modes far: in our tests a denser mesh raised one by half in one metal, and made a large imaginary one real in another.", "The remaining notes are on the crystal's structure and ground state.", "A real form can lie above another if it is made at high pressure or temperature. DFT can also misrank two forms, as r²SCAN puts rutile above anatase, and hcp Co above bcc.", "Without a U, r²SCAN can turn an insulating oxide or halide with moments into a metal.", "r²SCAN can give a metal moments that are too large, or that the real one lacks, and can choose the wrong order."], "caution": "Some of these results are doubtful; see the notes after them.", "structure": {"cell": {"a": 3.938}, "sites": [["Sr", "1a", 0, 0, 0], ["Ru", "1b", 0.5, 0.5, 0.5], ["O", "3c", 0, 0.5, 0.5]], "relaxed_in": "r²SCAN", "starting_structure": "a calculated one from the Materials Project"}, "values": {"lines_allowed_by_symmetry": 0, "strongest_line_cm-1": null, "strongest_line_percent_of_area": null, "strongest_line_efficiency_1e-9_per_cm_per_sr": 0, "total_efficiency_1e-9_per_cm_per_sr": 0, "lines": [], "optical_modes_by_where_symmetry_allows_them": {"infrared": "3T1u", "neither Raman nor infrared": "T2u"}}, "ground_state": {"method": "r²SCAN", "program": "dft", "energy_above_hull_meV_per_atom": 26, "magnetic_order": "ferromagnetic"}, "notes_on_the_results": {"notes": ["There is no first-order Raman line. Weaker scattering by pairs of phonons isn't calculated.", "Its harmonic spectrum, by frozen waves, has a mode of 178i cm⁻¹ at R, so the crystal may distort at 0 K, and all of this is for the undistorted structure. r²SCAN can invent an imaginary mode in a magnetic metal: in our test it gave a stable ferromagnet (hcp Co) a large one, in two programs.", "The remaining notes are on the crystal's structure and ground state.", "The crystal lies 26 meV per atom above another structure of this formula, one from the Materials Project in space group Pnma.", "The ground state leaves out spin–orbit coupling, which is strong on Ru, and can change or remove the moments, and with them the order and any gap."]}, "run_times": {"this_property": ["r²SCAN finite-difference Γ-point phonons with their ground state (5 atoms, 1,458 k-points, spin-polarised): 51 s on 16 vCPUs (AMD EPYC)."]}}